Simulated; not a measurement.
{"material": "amorphous SiO₂/largely crystalline HfO₂ with an oxide layer of 50% C and 50% Sr", "family": "dipole layers between amorphous silica and largely crystalline hafnia", "design": {"dopant": "C", "codopant": "Sr", "share": 50}, "added_cations_1e14_per_cm2": {"C": 3.63, "Sr": 3.63}, "method": "Learned potentials made this structure. NEP89 quenched the two films, and PET-MAD relaxed them, and then, with every mass set to 25 u, melted the middle of the stack at 5000 K, held it at 3200 K for 4.5 ps, cooled it to 1400 K in 9 ps and then to 100 K, and relaxed it. r²SCAN at 500 eV (PAW, Γ point, dipole correction) then relaxed it for up to 12 steps, towards 0.12 eV/Å. Atoms tagged 0 stayed where the potentials put them, and those tagged 2 moved as one body. The undoped stacks' and crystalline oxides' values were calculated beforehand in the DFT code, with the same PAW files. A threshold shift is the vacuum step of a blank, which is the same stack with a layer of HfO₂, less this stack's. In trials with C alone, no chain of bonds joined the silica to the hafnia in 12 of 16 cells. The shift of such a cell is that of two separate faces with the oxide between them, and not of a bonded gate stack. About half of the carbon was free CO₂.", "check_against_measurements": "This method missed its check: for six elements, differences between mean shifts were 0.32 V off, where 0.25 was allowed and predicting no change gives 0.44. That supports a large change's direction, and not its size. The other quantities are unchecked. No measured shift was compared for C. Measured with Sr alone, in other stacks: the most negative of five caps of unknown dose (Kirsch et al., Applied Physics Letters, 2008), whose shifts were 0.25 to 0.6 V in size (Sivasubramani et al., VLSI Symposium 2007).", "limits": "There is no silicon channel, gate metal or fixed charge, and the layer was put at the interface by hand. The potentials have no explicit long-range electrostatics. PET-MAD's energies favour large dipoles more than r²SCAN's do, so it probably exaggerates differences between layers. The slab's free faces can set its gap. The melt's height is fixed by an assumed volume for each oxide, which the added thickness mostly repeats.", "note": "This is one small glass. Its step scatters from glass to glass by 0.6 to 1.2 V, depending on the layer, so only the mean of many is a prediction. A state's shares are as the DFT code divides it among the atoms, and another division would give other shares.", "zero_of_the_shifts": "The blank only adds HfO₂ to HfO₂, which should shift nothing, yet its vacuum step lies 0.26 ± 0.05 V from that of the stack with no layer, for an unknown cause. So the zero of these shifts is unsure by about that much, and those from the blank were mostly more negative than the measured ones.", "threshold_shift_of_all_cells_V": {"mean": -0.908, "standard_error": 0.102, "cells": 125, "mean_from_the_stack_with_no_layer": -0.639}, "r2SCAN": {"vacuum_step_hafnia_less_silica_eV": -0.463, "slab_gap_eV": 4.488, "highest_filled_state_shares": {"O": 0.95, "Si": 0.0, "Hf": 0.05, "Sr": 0.0, "C": 0.0}, "lowest_empty_state_shares": {"O": 0.66, "Si": 0.13, "Hf": 0.09, "Sr": 0.07, "C": 0.05}, "threshold_shift_V": -0.553, "largest_force_left_eV_per_angstrom": 2.196, "dopants": {"C": {"effective_coordination_number": 2.46, "oxygen_bond_angstrom": 1.23, "share_of_its_oxygens_on_Si": 0.0, "share_of_its_oxygens_on_Hf": 0.3}, "Sr": {"effective_coordination_number": 5.18, "oxygen_bond_angstrom": 2.507, "share_of_its_oxygens_on_Si": 0.22, "share_of_its_oxygens_on_Hf": 0.57}}, "Si_O_Si_bridges": 46, "oxygens_on_one_Si": 4, "O_O_bonds": 0}, "structure_from_the_learned_potentials": {"cell_angstrom": [10.5, 10.5, 30.0], "elements": "O Si O O O Si Si Si Si O O Si O O O O Si O O O O O O Si O Si O O O O O Si O O O O Si O O Si O O Si O Si Si O O O Si Si Si Si O Si Si O Si O O O Si Si O O O O O O O O O O Hf O O O Hf Hf Hf O O O Hf O O O O Hf Hf Hf Hf O Hf Hf O O O O O Hf Hf O O O Hf Hf Hf O O O O O O O Hf O O O O O O O Hf O O Hf Hf Hf O O Hf O O O O Hf O O O O O O Hf Sr C O C C O O O O Sr Sr O O O O O C Sr O O", "tags": "10011101111111000001100011010111011110101011100001010001110100000111000122221112212121111111212211222121222122221112111221121212211122112211221211111111111111111111", "positions_angstrom": [[4.572, 9.008, 12.026], [4.524, 10.298, 5.98], [1.972, 4.996, 6.526], [3.38, 10.419, 10.11], [1.596, 3.373, 10.061], [3.596, 2.698, 12.465], [3.104, 3.962, 7.096], [0.927, 2.576, 11.284], [5.978, 8.95, 11.14], [0.916, 8.662, 10.288], [8.507, 4.994, 15.229], [0.718, 9.888, 11.344], [0.753, 0.964, 10.927], [7.592, 2.854, 10.51], [4.598, 0.019, 7.618], [3.506, 0.895, 5.317], [0.924, 6.164, 6.992], [7.426, 4.479, 6.373], [9.435, 8.549, 8.69], [10.009, 3.291, 11.618], [6.914, 10.132, 11.701], [1.912, 10.171, 6.922], [0.801, 6.593, 8.561], [9.848, 1.529, 6.324], [3.466, 5.551, 14.934], [7.644, 5.009, 13.933], [3.828, 8.836, 5.756], [8.596, 1.335, 12.41], [4.62, 3.964, 6.429], [4.272, 3.286, 13.817], [2.676, 5.704, 11.024], [10.427, 7.584, 9.533], [3.237, 8.404, 8.275], [4.001, 1.101, 12.416], [8.194, 6.186, 12.909], [6.038, 5.207, 14.244], [3.511, 10.242, 11.731], [7.57, 10.186, 7.574], [7.726, 3.653, 13.04], [2.565, 8.672, 6.8], [9.731, 9.604, 11.986], [9.697, 3.078, 6.731], [8.467, 2.847, 11.895], [6.919, 7.697, 11.297], [8.022, 6.531, 11.349], [2.15, 1.126, 6.2], [9.974, 0.565, 7.638], [9.91, 5.659, 6.608], [6.497, 2.114, 6.96], [2.913, 4.389, 10.167], [7.138, 0.727, 6.39], [8.46, 0.039, 11.499], [8.919, 4.444, 7.079], [8.658, 4.427, 8.698], [4.135, 9.626, 8.903], [7.346, 4.17, 9.593], [5.498, 9.072, 9.604], [4.714, 4.498, 14.846], [6.092, 4.233, 8.576], [2.062, 9.694, 12.306], [2.488, 2.455, 7.096], [8.942, 10.105, 8.456], [6.124, 3.7, 7.032], [1.508, 7.546, 6.318], [8.492, 1.073, 5.545], [7.215, 5.361, 10.634], [8.688, 0.237, 9.912], [9.455, 6.844, 10.627], [3.309, 4.565, 8.562], [6.03, 0.002, 5.444], [0.724, 1.404, 5.467], [3.992, 3.437, 11.071], [3.649, 2.751, 22.865], [5.399, 3.868, 23.146], [0.153, 5.278, 22.664], [5.393, 5.239, 24.615], [1.881, 4.111, 20.883], [7.259, 0.124, 20.562], [7.13, 5.55, 20.446], [7.152, 1.285, 24.256], [7.15, 0.028, 22.674], [0.201, 1.644, 18.909], [1.898, 10.488, 24.628], [5.459, 3.063, 18.758], [7.147, 8.002, 22.857], [5.394, 9.784, 20.864], [1.983, 6.651, 20.775], [3.312, 9.443, 18.909], [1.85, 8.058, 19.334], [3.539, 0.168, 20.455], [0.134, 5.492, 20.592], [1.879, 2.886, 19.224], [3.638, 5.279, 22.665], [8.827, 2.812, 19.431], [8.903, 3.866, 23.149], [8.896, 5.241, 24.616], [1.878, 9.338, 21.018], [7.244, 4.194, 18.897], [8.905, 10.489, 24.626], [5.4, 10.489, 24.629], [5.397, 9.119, 23.156], [3.756, 5.54, 20.519], [3.646, 0.027, 22.672], [0.07, 8.151, 16.476], [0.152, 2.752, 22.867], [3.643, 6.53, 24.25], [1.9, 3.869, 23.153], [0.213, 0.283, 20.542], [0.151, 0.029, 22.668], [0.146, 8.003, 22.86], [5.403, 2.432, 24.676], [1.892, 7.682, 24.68], [8.821, 4.119, 21.045], [8.891, 6.64, 20.931], [3.764, 4.335, 18.888], [3.651, 1.282, 24.256], [3.99, 10.349, 15.508], [7.583, 6.828, 18.748], [1.846, 0.667, 15.834], [1.902, 2.431, 24.683], [5.398, 7.679, 24.678], [3.2, 6.764, 18.398], [6.702, 1.843, 19.794], [7.145, 6.532, 24.245], [10.4, 4.152, 19.088], [7.142, 5.278, 22.66], [2.988, 5.189, 17.006], [8.898, 9.12, 23.152], [0.152, 1.28, 24.256], [6.188, 1.937, 17.16], [5.383, 6.68, 20.409], [8.967, 8.074, 19.483], [7.154, 2.752, 22.862], [8.893, 7.681, 24.677], [1.258, 6.286, 16.39], [0.119, 6.871, 19.035], [1.896, 9.12, 23.153], [3.645, 8.002, 22.866], [5.388, 4.134, 20.911], [0.07, 7.416, 13.556], [1.896, 5.24, 24.626], [8.901, 2.432, 24.683], [8.954, 9.345, 21.083], [0.146, 6.533, 24.25], [2.643, 6.941, 13.034], [7.357, 1.461, 16.921], [0.158, 9.396, 19.022], [1.15, 7.574, 16.081], [2.918, 0.237, 15.666], [1.892, 1.381, 20.755], [7.612, 9.559, 18.906], [1.95, 2.692, 12.566], [8.412, 2.039, 17.511], [5.472, 8.231, 18.538], [9.964, 0.098, 16.921], [1.862, 3.642, 17.33], [2.052, 8.152, 15.433], [8.726, 8.542, 14.4], [3.844, 1.796, 19.217], [7.579, 0.488, 16.184], [9.626, 7.96, 13.97], [9.483, 5.527, 17.151], [4.769, 4.162, 16.468], [8.983, 1.346, 20.79]]}, "structure_after_r2SCAN": {"cell_angstrom": [10.5, 10.5, 30.0], "elements": "O Si O O O Si Si Si Si O O Si O O O O Si O O O O O O Si O Si O O O O O Si O O O O Si O O Si O O Si O Si Si O O O Si Si Si Si O Si Si O Si O O O Si Si O O O O O O O O O O Hf O O O Hf Hf Hf O O O Hf O O O O Hf Hf Hf Hf O Hf Hf O O O O O Hf Hf O O O Hf Hf Hf O O O O O O O Hf O O O O O O O Hf O O Hf Hf Hf O O Hf O O O O Hf O O O O O O Hf Sr C O C C O O O O Sr Sr O O O O O C Sr O O", "tags": "10011101111111000001100011010111011110101011100001010001110100000111000122221112212121111111212211222121222122221112111221121212211122112211221211111111111111111111", "positions_angstrom": [[4.568, 9.037, 11.995], [4.524, 10.298, 5.98], [1.972, 4.996, 6.526], [3.381, 10.441, 10.087], [1.592, 3.357, 10.007], [3.593, 2.707, 12.412], [3.104, 3.962, 7.096], [0.924, 2.569, 11.229], [5.985, 8.965, 11.131], [0.909, 8.662, 10.292], [8.553, 5.044, 15.195], [0.703, 9.906, 11.326], [0.712, 0.966, 10.867], [7.587, 2.859, 10.5], [4.598, 0.019, 7.618], [3.506, 0.895, 5.317], [0.924, 6.164, 6.992], [7.426, 4.479, 6.373], [9.435, 8.549, 8.69], [10.018, 3.294, 11.566], [6.923, 10.132, 11.711], [1.912, 10.171, 6.922], [0.801, 6.593, 8.561], [9.848, 1.529, 6.324], [3.556, 5.718, 14.587], [7.712, 5.051, 13.885], [3.828, 8.836, 5.756], [8.616, 1.346, 12.396], [4.62, 3.964, 6.429], [4.296, 3.331, 13.724], [2.659, 5.716, 10.925], [10.43, 7.585, 9.525], [3.237, 8.404, 8.275], [4.032, 1.125, 12.381], [8.287, 6.225, 12.87], [6.1, 5.288, 14.063], [3.511, 10.279, 11.708], [7.57, 10.186, 7.574], [7.802, 3.68, 13.02], [2.565, 8.672, 6.8], [9.734, 9.612, 12.021], [9.697, 3.078, 6.731], [8.489, 2.852, 11.868], [6.914, 7.704, 11.303], [8.028, 6.548, 11.326], [2.15, 1.126, 6.2], [9.974, 0.565, 7.638], [9.91, 5.659, 6.608], [6.497, 2.114, 6.96], [2.9, 4.38, 10.134], [7.138, 0.727, 6.39], [8.464, 0.039, 11.508], [8.919, 4.444, 7.079], [8.658, 4.427, 8.698], [4.135, 9.626, 8.903], [7.343, 4.178, 9.592], [5.508, 9.083, 9.596], [4.745, 4.618, 14.63], [6.092, 4.233, 8.576], [2.056, 9.755, 12.26], [2.488, 2.455, 7.096], [8.942, 10.105, 8.456], [6.124, 3.7, 7.032], [1.508, 7.546, 6.318], [8.492, 1.073, 5.545], [7.208, 5.374, 10.627], [8.686, 0.216, 9.919], [9.445, 6.844, 10.588], [3.309, 4.565, 8.562], [6.03, 0.002, 5.444], [0.724, 1.404, 5.467], [3.978, 3.434, 11.017], [3.603, 3.479, 22.438], [5.353, 4.595, 22.719], [0.107, 6.005, 22.237], [5.347, 5.966, 24.188], [1.834, 4.817, 20.474], [7.203, 0.795, 20.142], [7.079, 6.222, 20.023], [7.106, 2.012, 23.828], [7.104, 0.756, 22.246], [0.255, 2.36, 18.522], [1.852, 11.216, 24.2], [5.458, 3.639, 18.21], [7.101, 8.729, 22.429], [5.332, 10.467, 20.464], [1.934, 7.362, 20.255], [3.256, 10.136, 18.446], [1.779, 8.764, 18.794], [3.488, 0.813, 20.037], [0.09, 6.216, 20.166], [1.932, 3.546, 18.894], [3.592, 6.006, 22.237], [8.762, 3.51, 19.023], [8.857, 4.594, 22.722], [8.85, 5.969, 24.189], [1.827, 10.023, 20.542], [7.126, 4.818, 18.483], [8.859, 11.216, 24.198], [5.354, 11.217, 24.202], [5.351, 9.847, 22.729], [3.749, 6.261, 20.113], [3.6, 0.755, 22.245], [1.1, 9.205, 16.258], [0.106, 3.479, 22.44], [3.597, 7.257, 23.822], [1.854, 4.596, 22.725], [0.166, 0.976, 20.122], [0.105, 0.757, 22.241], [0.1, 8.731, 22.432], [5.357, 3.159, 24.248], [1.846, 8.41, 24.252], [8.731, 4.824, 20.625], [8.847, 7.351, 20.514], [3.758, 4.966, 18.515], [3.605, 2.01, 23.828], [4.577, 10.645, 15.887], [7.573, 7.445, 18.302], [2.567, 1.31, 15.768], [1.856, 3.159, 24.256], [5.352, 8.407, 24.25], [3.196, 7.419, 17.937], [6.636, 2.471, 19.325], [7.099, 7.26, 23.818], [10.298, 4.862, 18.709], [7.096, 6.005, 22.233], [3.06, 5.766, 16.662], [8.852, 9.847, 22.725], [0.106, 2.008, 23.829], [6.303, 2.391, 16.679], [5.356, 7.398, 19.96], [8.886, 8.756, 19.049], [7.108, 3.48, 22.435], [8.847, 8.409, 24.249], [1.539, 7.038, 15.824], [0.045, 7.564, 18.555], [1.85, 9.847, 22.726], [3.599, 8.73, 22.438], [5.351, 4.893, 20.573], [0.258, 7.445, 13.378], [1.85, 5.967, 24.199], [8.855, 3.16, 24.255], [8.911, 10.052, 20.654], [0.1, 7.261, 23.822], [2.79, 7.084, 12.796], [7.51, 1.984, 16.491], [0.053, 10.115, 18.587], [1.834, 8.333, 15.615], [3.57, 0.72, 15.836], [1.88, 2.07, 20.38], [7.495, 10.194, 18.514], [1.948, 2.664, 12.51], [8.477, 2.588, 17.167], [5.449, 8.909, 18.046], [10.305, 0.958, 16.515], [1.734, 4.418, 16.975], [2.766, 8.605, 14.824], [9.049, 8.315, 14.747], [3.792, 2.437, 18.77], [7.847, 1.062, 15.723], [9.879, 7.879, 14.027], [9.824, 6.109, 16.717], [4.766, 4.427, 16.259], [8.934, 2.038, 20.34]]}, "run_times": ["melt and quench of 2 cells with the learned potential PET-MAD, 64 runs (164 atoms): 3,120 to 6,365 s each on 4 vCPUs (AMD EPYC, Intel Xeon).", "r²SCAN relaxation, 126 runs (164 atoms): 110 to 1,113 s each on 16 vCPUs (AMD EPYC, Intel Xeon).", "HSE06 single point, 4 runs (164 atoms): 417 to 576 s each on 16 vCPUs (AMD EPYC)."]}